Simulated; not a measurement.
{"formula": "Mg7Au", "space_group": "Fm-3m", "property": "Bader charges", "method": {"name": "r²SCAN, with Bader's analysis of the density", "program": "our DFT code", "known_error": "In our tests on over 100 crystals, our DFT code's and VASP's mean charges of an element differed by 0.01 e in the median, and by about 0.3 e at most, in perchlorates, where our DFT code's match a calculation with all the electrons."}, "notes": ["Sites are numbered by element in the order of the structure's list, and are given only where an element's atoms differ by 0.05 e or more.", "A Bader charge is not an oxidation state: in a salt it's usually smaller, and in an alloy it also counts how the atoms share the space.", "Our own script averages the atoms' charges, and gives any maximum of the density on a bond between two like atoms of a non-metal or metalloid to those atoms.", "Electrons between the atoms, as in an electride, count as an atom's unless the density has a maximum there.", "The values leave out spin–orbit coupling."], "structure": {"cell": {"a": 8.716}, "sites": [["Mg", "4a", 0, 0, 0], ["Mg", "24d", 0, 0.25, 0.25], ["Au", "4b", 0.5, 0.5, 0.5]], "relaxed_in": "r²SCAN", "starting_structure": "a calculated one from the Alexandria database"}, "values": {"mean_charges_e": {"Mg": 0.42, "Au": -2.95}, "charges_of_unlike_sites_e": {"Mg1": -4.0, "Mg2": 1.16}, "mean_basin_volumes_Å3": {"Mg": 17.1, "Au": 45.7}}, "ground_state": {"method": "r²SCAN", "program": "our DFT code", "energy_above_hull_meV_per_atom": 103, "magnetic_order": "none"}, "run_times": {"this_property": ["Our DFT code, r²SCAN single point with Bader charges (8 atoms, 8×8×8 k-mesh): 12 s on 4 vCPUs (Intel Xeon)."]}}